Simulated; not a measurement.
{"material": "amorphous Si₆₉Ca₃₁ oxide", "family": "silicate glasses and oxynitrides", "design": {"base": "Si", "second": "Ca", "second_percent": 31, "third": null, "third_percent": 0, "fourth": null, "fourth_percent": 0, "nitrogen": 0}, "nominal_atomic_percent": {"Ca": 11.52, "O": 62.83, "Si": 25.65}, "method": "One cell of this glass, which learned potentials quenched from the melt and DFT then relaxed. One cell's values scatter about the glass's. Springs kept the hot anions from pairing. So fast a quench leaves more disorder than a real glass has, and the composition may really crystallise or unmix. VASP then calculated the cells in r²SCAN+rVV10 at one k-point, without spin. A cell counts as relaxed if no force is over 0.15 eV/Å. A learned potential proposes how the ions follow a strain or a field, and directions in which it slides are pinned. That can leave one cell's modulus a fifth too high. The moduli are Voigt's averages, an upper bound. Neighbours are counted within 1.32 times the cation's usual distance to its three nearest anions, and their means are over the cations. The mean bond length averages each kind of bond's median. The formation energy is from the elements' crystals and molecules, whose runs had their own cutoff and k-meshes, with no correction. The electrons' responses are plain r²SCAN's. The spectrum is of independent electrons on a finer mesh, with the empty bands raised by HSE06's shift. Tauc's line is fitted where α is 30,000 to 200,000 per cm, and no gap is given where it ends well below the cells' lowest transitions. The index is at 633 nm, from ε∞ in a finite field, with that spectrum's dispersion.", "check_against_measurements": {"summary": "Against measurements on dense films and bulk glasses of oxides and oxynitrides, this method's mean error, and its root-mean-square error in a change, were: density 1% low and 5% (45 cases); Young's modulus 18% low and 21% (29 cases); index 1% high and 3% (34 cases); dielectric constant κ 3% low and 37% (76 cases); Tauc gap 13% low and 23% (31 cases, and 1 with no value). Over amorphous materials of all sorts, they were 1% high and 2% for 50 bond lengths, and 1% high and 13% for 53 coordination numbers. No formation energy or thermal conductivity was compared.", "properties": {"density": {"bar": "met", "least_change_taken_as_resolved": "12%"}, "Young's modulus": {"bar": "missed, with an error in a change of 21% (23% among films), against a bar of 11% and 64% for predicting no change", "least_change_taken_as_resolved": "26%"}, "refractive index": {"bar": "missed, with an error in a change of 4.1% among films, against a bar of 3.5% and 19% for predicting no change", "least_change_taken_as_resolved": "7%"}, "dielectric constant κ": {"bar": "missed, with an error in a change of 37% (45% among films), against a bar of 15% and 90% for predicting no change", "least_change_taken_as_resolved": "45%"}, "Tauc gap": {"bar": "missed, with an error in a change of 23%, against a bar of 9% and 39% for predicting no change", "least_change_taken_as_resolved": "26%"}, "mean bond length": {"bar": "missed, with an error in a change of 2.7% among films, against a bar of 2% and 22% for predicting no change", "least_change_taken_as_resolved": "4%"}, "mean coordination number": {"bar": "missed, with an error in a change of 13% (15% among films), against a bar of 10% and 69% for predicting no change", "least_change_taken_as_resolved": "17%"}}}, "atoms_in_the_cell": {"Ca": 11, "O": 63, "Si": 26}, "density_g_per_cm3": 2.438, "youngs_modulus_gpa": 60.256, "mean_coordination": 4.405, "mean_bond_length_angstrom": 1.882, "formation_energy_ev_per_atom": -3.068, "static_dielectric_constant": 5.58, "refractive_index": 1.547, "tauc_gap_ev": 5.869, "bulk_modulus_gpa": 34.74, "shear_modulus_gpa": 24.88, "electronic_dielectric_constant": 2.358, "hse06_gap_between_levels_at_gamma_ev": 4.56, "failures": [], "structure_from_the_learned_potential": {"cubic_cell_side_angstrom": 11.48, "positions_angstrom": {"Ca": [[8.286, 5.03, 3.464], [8.095, 5.868, 7.648], [11.344, 3.282, 8.636], [4.17, 10.538, 10.262], [4.34, 7.18, 10.474], [7.76, 8.539, 10.083], [9.52, 5.22, 10.963], [1.617, 4.755, 11.454], [0.886, 4.901, 5.059], [0.675, 1.635, 5.533], [5.479, 9.205, 7.446]], "O": [[1.809, 9.404, 3.78], [1.721, 2.727, 10.37], [0.29, 9.932, 10.908], [4.527, 11.157, 8.059], [0.652, 7.88, 9.555], [2.577, 6.076, 9.606], [4.982, 7.658, 3.889], [1.666, 3.048, 4.031], [9.61, 7.046, 1.757], [7.791, 2.653, 3.042], [2.519, 6.9, 4.413], [0.221, 7.745, 5.1], [2.122, 0.445, 7.191], [8.731, 0.256, 3.819], [11.387, 0.022, 8.394], [2.097, 10.085, 9.076], [9.98, 2.973, 10.413], [7.55, 8.278, 7.222], [5.867, 3.114, 9.744], [4.109, 1.8, 11.179], [11.182, 0.972, 0.244], [9.107, 9.932, 5.703], [11.29, 5.315, 1.001], [4.182, 2.259, 7.876], [0.782, 9.514, 6.917], [11.111, 10.86, 4.29], [5.324, 3.251, 5.188], [5.002, 6.902, 1.249], [3.977, 8.212, 6.284], [2.175, 2.333, 1.469], [1.835, 0.58, 3.548], [0.073, 5.32, 9.474], [4.806, 4.433, 0.209], [8.959, 3.763, 7.669], [2.814, 8.761, 11.071], [5.577, 5.243, 2.809], [8.398, 2.307, 5.461], [7.091, 5.305, 5.416], [0.638, 7.311, 2.579], [8.208, 6.478, 9.704], [0.512, 10.571, 1.848], [2.151, 0.209, 11.462], [8.777, 1.626, 0.884], [10.556, 5.396, 3.625], [5.737, 4.432, 7.477], [2.915, 5.196, 1.805], [4.057, 0.928, 5.647], [6.846, 2.042, 7.561], [0.407, 3.409, 6.54], [9.116, 10.033, 8.321], [7.962, 8.938, 0.768], [10.133, 7.908, 7.125], [7.335, 7.31, 2.804], [4.045, 1.971, 3.257], [6.347, 2.39, 0.807], [4.4, 5.66, 5.574], [6.289, 0.973, 4.358], [8.208, 4.326, 1.196], [9.22, 9.208, 3.173], [9.301, 0.407, 10.07], [1.036, 6.739, 7.342], [5.502, 8.873, 9.669], [9.329, 1.127, 7.504]], "Si": [[1.492, 9.049, 10.253], [9.757, 0.02, 8.587], [10.933, 6.19, 2.268], [8.385, 2.415, 7.101], [1.325, 7.864, 3.906], [0.974, 10.713, 3.355], [1.238, 10.726, 7.884], [5.284, 2.943, 11.23], [4.926, 1.814, 4.606], [2.474, 1.831, 11.418], [0.631, 11.175, 0.375], [1.137, 6.408, 8.994], [3.993, 7.169, 5.12], [3.784, 0.804, 7.241], [8.929, 9.015, 7.026], [8.532, 8.23, 2.031], [4.444, 5.29, 1.567], [5.781, 6.91, 2.724], [0.224, 7.993, 6.695], [5.679, 4.707, 5.826], [9.797, 1.583, 11.12], [7.808, 2.813, 1.396], [9.518, 10.386, 4.208], [2.427, 2.078, 3.049], [7.803, 1.514, 4.192], [5.637, 2.951, 8.158]]}}, "structure_relaxed_by_dft": {"cubic_cell_side_angstrom": 11.406, "positions_angstrom": {"Ca": [[8.283, 5.087, 3.418], [8.032, 5.864, 7.57], [11.285, 3.186, 8.577], [4.148, 10.438, 10.232], [4.335, 7.075, 10.365], [7.692, 8.507, 10.026], [9.437, 5.16, 10.817], [1.602, 4.71, 11.33], [0.934, 4.846, 5.084], [0.675, 1.599, 5.456], [5.4, 9.157, 7.389]], "O": [[1.872, 9.326, 3.755], [1.685, 2.665, 10.261], [0.272, 9.812, 10.829], [4.499, 11.117, 8.047], [0.652, 7.792, 9.429], [2.581, 5.989, 9.459], [4.89, 7.652, 3.901], [1.718, 3.033, 4.022], [9.498, 6.942, 1.858], [7.754, 2.707, 3.064], [2.455, 6.81, 4.398], [0.163, 7.752, 5.004], [2.099, 0.449, 7.162], [8.753, 0.313, 3.769], [11.312, 11.396, 8.411], [2.107, 9.987, 9.024], [9.894, 2.916, 10.344], [7.453, 8.235, 7.101], [5.858, 3.114, 9.702], [4.083, 1.787, 11.094], [11.102, 0.935, 0.276], [9.067, 9.933, 5.682], [11.203, 5.302, 0.916], [4.138, 2.295, 7.828], [0.763, 9.451, 6.867], [11.103, 10.794, 4.287], [5.314, 3.236, 5.159], [4.926, 6.905, 1.252], [3.84, 8.162, 6.298], [2.164, 2.335, 1.439], [1.879, 0.571, 3.486], [0.067, 5.24, 9.362], [4.745, 4.435, 0.203], [8.901, 3.771, 7.661], [2.792, 8.63, 11.015], [5.503, 5.245, 2.81], [8.39, 2.302, 5.462], [7.062, 5.314, 5.355], [0.64, 7.292, 2.493], [8.108, 6.457, 9.622], [0.517, 10.441, 1.844], [2.139, 0.169, 11.392], [8.705, 1.623, 0.932], [10.585, 5.309, 3.59], [5.732, 4.436, 7.435], [2.842, 5.18, 1.783], [4.036, 0.928, 5.616], [6.8, 2.024, 7.524], [0.421, 3.326, 6.503], [9.028, 9.947, 8.281], [7.978, 8.911, 0.755], [10.036, 7.845, 7.053], [7.24, 7.353, 2.812], [4.078, 1.96, 3.203], [6.281, 2.41, 0.857], [4.361, 5.629, 5.558], [6.294, 0.954, 4.348], [8.155, 4.341, 1.176], [9.193, 9.172, 3.167], [9.196, 0.346, 10.07], [1.003, 6.656, 7.21], [5.458, 8.797, 9.593], [9.28, 1.131, 7.525]], "Si": [[1.484, 8.934, 10.178], [9.683, 11.403, 8.586], [10.893, 6.13, 2.229], [8.345, 2.414, 7.095], [1.308, 7.806, 3.844], [1.026, 10.628, 3.332], [1.231, 10.644, 7.852], [5.242, 2.941, 11.173], [4.925, 1.797, 4.574], [2.448, 1.794, 11.326], [0.616, 11.053, 0.374], [1.131, 6.32, 8.86], [3.91, 7.128, 5.124], [3.752, 0.826, 7.211], [8.842, 8.967, 6.961], [8.484, 8.197, 2.043], [4.375, 5.291, 1.565], [5.699, 6.917, 2.732], [0.196, 7.941, 6.606], [5.659, 4.696, 5.78], [9.714, 1.544, 11.087], [7.752, 2.834, 1.418], [9.503, 10.357, 4.185], [2.459, 2.077, 3.012], [7.795, 1.537, 4.182], [5.606, 2.957, 8.118]]}}, "run_times": ["melt and quench on the learned potential PET-MAD-S 1.6 (with VASP's single points, to correct its pressure), 6 runs (100 to 102 atoms): 7,943 to 8,401 s each on 4 vCPUs (AMD EPYC).", "r²SCAN+rVV10 relaxation in VASP, 6 runs (100 to 102 atoms): 415 to 1,097 s each on 16 vCPUs (AMD EPYC, Intel Xeon).", "r²SCAN response to a field in VASP, 4 runs (100 to 102 atoms): 770 to 2,096 s each on 16 vCPUs (AMD EPYC, Intel Xeon).", "r²SCAN response to a field in VASP (again, by damped steps, as the Born charges had missed their sum rule), 2 runs (100 to 102 atoms): 2,697 to 2,838 s each on 16 vCPUs (AMD EPYC).", "r²SCAN+rVV10 force constants in VASP, 4 runs (100 to 102 atoms): 515 to 770 s each on 16 vCPUs (AMD EPYC).", "r²SCAN+rVV10 elastic constants in VASP, 6 runs (100 to 102 atoms): 848 to 1,138 s each on 16 vCPUs (AMD EPYC).", "HSE06 levels in VASP, 4 runs (100 to 102 atoms): 201 to 268 s each on 16 vCPUs (AMD EPYC, Intel Xeon).", "r²SCAN optical spectrum in VASP, 4 runs (100 to 102 atoms): 711 to 848 s each on 16 vCPUs (AMD EPYC)."]}